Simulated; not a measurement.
{"series": "The ions of WO2Meₙ, in the gas", "what_changes": "the number of Me ligands, n", "about": "These values are gathered from the members' own records, and the series may have further members that aren't given here. A pair of members is compared in the methods that have both. The methods disagree on it if two put it in opposite orders, each by more than any stated margin, and it's otherwise too close to tell if one is within that margin. Signs are counted likewise. A percentage is null where the mean size is within the margin. Agreement between methods doesn't show that they're right.", "quantities": [{"quantity": "the vertical ionisation energy, in eV", "methods_and_checks": ["Single points in PySCF, in a triple-zeta basis with diffuse functions (quadruple zeta for CCSD(T)), on ωB97X-D3(BJ) structures, with a shared spin–orbit shift and, unless the value is vertical, zero-point energy. A member may never have been made. The check that follows covers only the members that are marked as within it. On 24 measured vertical ionisation energies of transition metals' compounds (d⁰ and d¹⁰ halides and oxides, metallocenes and two carbonyls), ωB97M-V is off by a mean of 0.22 eV (2.3%), which passes the limit of 5% that was set beforehand, as do its trends."], "members": [{"member": "WO2", "note": "In ωB97M-V, WO2 is a mixture of spins (⟨S²⟩ is 0.44, against 0.00 for a pure singlet), and no energy is corrected for that.", "ωB97M-V": 8.89, "PBE0-D3(BJ)": 8.78, "r²SCAN-D4": 8.73, "B2GP-PLYP-D3(BJ)": 8.66, "CCSD(T)": 8.68}, {"member": "WO2Me", "ωB97M-V": 9.21, "PBE0-D3(BJ)": 9.16, "r²SCAN-D4": 9.12, "B2GP-PLYP-D3(BJ)": 8.88, "CCSD(T)": 8.98}, {"member": "WO2Me2", "note": "In the reference determinant of B2GP-PLYP-D3(BJ), WO2Me2⁺ at the neutral's structure is a mixture of spins (⟨S²⟩ is 0.91, against 0.75 for a pure doublet), which makes B2GP-PLYP-D3(BJ) less sure.", "ωB97M-V": 10.94, "PBE0-D3(BJ)": 10.71, "r²SCAN-D4": 10.62, "B2GP-PLYP-D3(BJ)": 11.26, "CCSD(T)": 11.06}], "agreement": {"margin": 0.05, "all methods": {"on_each_member's_sign": {"agree": 3, "disagree": 0}, "on_each_pair's_order": {"agree": 3, "disagree": 0}}, "PBE0-D3(BJ) against ωB97M-V": {"on_each_member's_sign": {"agree": 3, "disagree": 0}, "on_each_pair's_order": {"agree": 3, "disagree": 0}, "mean_difference": -0.13, "mean_absolute_difference_as_percent_of_the_mean_size": 1.3, "mean_absolute_difference_in_changes_between_members_as_percent_of_their_mean_size": 8.8}, "r²SCAN-D4 against ωB97M-V": {"on_each_member's_sign": {"agree": 3, "disagree": 0}, "on_each_pair's_order": {"agree": 3, "disagree": 0}, "mean_difference": -0.19, "mean_absolute_difference_as_percent_of_the_mean_size": 2.0, "mean_absolute_difference_in_changes_between_members_as_percent_of_their_mean_size": 11.2}, "B2GP-PLYP-D3(BJ) against ωB97M-V": {"on_each_member's_sign": {"agree": 3, "disagree": 0}, "on_each_pair's_order": {"agree": 3, "disagree": 0}, "mean_difference": -0.08, "mean_absolute_difference_as_percent_of_the_mean_size": 3.0, "mean_absolute_difference_in_changes_between_members_as_percent_of_their_mean_size": 31.7}, "CCSD(T) against ωB97M-V": {"on_each_member's_sign": {"agree": 3, "disagree": 0}, "on_each_pair's_order": {"agree": 3, "disagree": 0}, "mean_difference": -0.107, "mean_absolute_difference_as_percent_of_the_mean_size": 1.9, "mean_absolute_difference_in_changes_between_members_as_percent_of_their_mean_size": 17.1}}}, {"quantity": "the adiabatic ionisation energy, in eV", "methods_and_checks": ["Single points in PySCF, in a triple-zeta basis with diffuse functions (quadruple zeta for CCSD(T)), on ωB97X-D3(BJ) structures, with a shared spin–orbit shift and, unless the value is vertical, zero-point energy. A member may never have been made. Each ion has the lowest form that any start reached. Other isomers weren't searched for, and may lie lower. The check that follows covers only the members that are marked as within it. On 23 measured adiabatic ionisation energies of transition metals' compounds (small oxides, carbonyls, Cp compounds and three monofluorides), ωB97M-V is off by a mean of 0.22 eV (2.9%), which passes the limit of 5% that was set beforehand, as do its trends."], "members": [{"member": "WO2", "note": "In ωB97M-V, WO2 is a mixture of spins (⟨S²⟩ is 0.44, against 0.00 for a pure singlet), and no energy is corrected for that.", "ωB97M-V": 8.83, "PBE0-D3(BJ)": 8.71, "r²SCAN-D4": 8.69, "B2GP-PLYP-D3(BJ)": 8.59, "CCSD(T)": 8.68}, {"member": "WO2Me", "ωB97M-V": 8.72, "PBE0-D3(BJ)": 8.61, "r²SCAN-D4": 8.58, "B2GP-PLYP-D3(BJ)": 8.39, "CCSD(T)": 8.51}, {"member": "WO2Me2", "ωB97M-V": 10.6, "PBE0-D3(BJ)": 10.37, "r²SCAN-D4": 10.2, "B2GP-PLYP-D3(BJ)": 10.32, "CCSD(T)": 10.42}], "agreement": {"margin": 0.05, "all methods": {"on_each_member's_sign": {"agree": 3, "disagree": 0}, "on_each_pair's_order": {"agree": 3, "disagree": 0}}, "PBE0-D3(BJ) against ωB97M-V": {"on_each_member's_sign": {"agree": 3, "disagree": 0}, "on_each_pair's_order": {"agree": 3, "disagree": 0}, "mean_difference": -0.153, "mean_absolute_difference_as_percent_of_the_mean_size": 1.6, "mean_absolute_difference_in_changes_between_members_as_percent_of_their_mean_size": 6.4}, "r²SCAN-D4 against ωB97M-V": {"on_each_member's_sign": {"agree": 3, "disagree": 0}, "on_each_pair's_order": {"agree": 3, "disagree": 0}, "mean_difference": -0.227, "mean_absolute_difference_as_percent_of_the_mean_size": 2.4, "mean_absolute_difference_in_changes_between_members_as_percent_of_their_mean_size": 13.8}, "B2GP-PLYP-D3(BJ) against ωB97M-V": {"on_each_member's_sign": {"agree": 3, "disagree": 0}, "on_each_pair's_order": {"agree": 3, "disagree": 0}, "mean_difference": -0.283, "mean_absolute_difference_as_percent_of_the_mean_size": 3.0, "mean_absolute_difference_in_changes_between_members_as_percent_of_their_mean_size": 4.8}, "CCSD(T) against ωB97M-V": {"on_each_member's_sign": {"agree": 3, "disagree": 0}, "on_each_pair's_order": {"agree": 3, "disagree": 0}, "mean_difference": -0.18, "mean_absolute_difference_as_percent_of_the_mean_size": 1.9, "mean_absolute_difference_in_changes_between_members_as_percent_of_their_mean_size": 3.2}}}, {"quantity": "the adiabatic electron affinity, in eV", "methods_and_checks": ["Single points in PySCF, in a triple-zeta basis with diffuse functions (quadruple zeta for CCSD(T)), on ωB97X-D3(BJ) structures, with a shared spin–orbit shift and, unless the value is vertical, zero-point energy. A member may never have been made. Each ion has the lowest form that any start reached. Other isomers weren't searched for, and may lie lower. The check that follows covers only the members that are marked as within it. On 36 measured adiabatic electron affinities of transition metals' compounds (mostly oxides and carbonyls, with only two halides), ωB97M-V is off by a mean of 0.20 eV (9.8%), which passes the limit of 12% that was set beforehand, as do its trends."], "members": [{"member": "WO2", "note": "It's within the check. In ωB97M-V, WO2 is a mixture of spins (⟨S²⟩ is 0.44, against 0.00 for a pure singlet), and no energy is corrected for that. In the reference determinant of CCSD(T), WO2⁻ is a mixture of spins (⟨S²⟩ is 1.09, against 0.75 for a pure doublet), which makes CCSD(T) and B2GP-PLYP-D3(BJ) less sure.", "ωB97M-V": 2.18, "PBE0-D3(BJ)": 2.09, "r²SCAN-D4": 2.1, "B2GP-PLYP-D3(BJ)": 1.96, "CCSD(T)": 2.07}, {"member": "WO2Me", "ωB97M-V": 1.99, "PBE0-D3(BJ)": 1.79, "r²SCAN-D4": 1.7, "B2GP-PLYP-D3(BJ)": 1.86, "CCSD(T)": 2.0}, {"member": "WO2Me2", "ωB97M-V": 1.31, "PBE0-D3(BJ)": 1.13, "r²SCAN-D4": 1.03, "B2GP-PLYP-D3(BJ)": 1.04, "CCSD(T)": 1.22}], "agreement": {"margin": 0.05, "all methods": {"on_each_member's_sign": {"agree": 3, "disagree": 0}, "on_each_pair's_order": {"agree": 3, "disagree": 0}}, "PBE0-D3(BJ) against ωB97M-V": {"on_each_member's_sign": {"agree": 3, "disagree": 0}, "on_each_pair's_order": {"agree": 3, "disagree": 0}, "mean_difference": -0.157, "mean_absolute_difference_as_percent_of_the_mean_size": 8.6, "mean_absolute_difference_in_changes_between_members_as_percent_of_their_mean_size": 12.6}, "r²SCAN-D4 against ωB97M-V": {"on_each_member's_sign": {"agree": 3, "disagree": 0}, "on_each_pair's_order": {"agree": 3, "disagree": 0}, "mean_difference": -0.217, "mean_absolute_difference_as_percent_of_the_mean_size": 11.9, "mean_absolute_difference_in_changes_between_members_as_percent_of_their_mean_size": 24.1}, "B2GP-PLYP-D3(BJ) against ωB97M-V": {"on_each_member's_sign": {"agree": 3, "disagree": 0}, "on_each_pair's_order": {"agree": 3, "disagree": 0}, "mean_difference": -0.207, "mean_absolute_difference_as_percent_of_the_mean_size": 11.3, "mean_absolute_difference_in_changes_between_members_as_percent_of_their_mean_size": 16.1}, "CCSD(T) against ωB97M-V": {"on_each_member's_sign": {"agree": 3, "disagree": 0}, "on_each_pair's_order": {"agree": 3, "disagree": 0}, "mean_difference": -0.0633, "mean_absolute_difference_as_percent_of_the_mean_size": 3.8, "mean_absolute_difference_in_changes_between_members_as_percent_of_their_mean_size": 13.8}}}, {"quantity": "the peak of the total cross section for ionisation by electrons, in Å²", "methods_and_checks": ["The binary-encounter-Bethe (BEB) model, on PySCF's Hartree–Fock orbitals with its threshold moved to DFT's ionisation energy, or on G₀W₀'s levels from ωB97X-D3(BJ). Both have core potentials beyond Ne. On 1 measured peak cross section of a transition metal's compound, BEB on Hartree–Fock's levels is off by 0.30 Å² (2.0%), but that is too few to judge."], "members": [{"member": "WO2", "note": "In ωB97M-V, WO2 is a mixture of spins (⟨S²⟩ is 0.44, against 0.00 for a pure singlet), and no energy is corrected for that.", "BEB on Hartree–Fock's levels": 7.25, "BEB on G₀W₀'s levels": 8.22}, {"member": "WO2Me", "BEB on Hartree–Fock's levels": 9.45, "BEB on G₀W₀'s levels": 11.1}, {"member": "WO2Me2", "BEB on Hartree–Fock's levels": 12.0, "BEB on G₀W₀'s levels": 14.0}], "agreement": {"BEB on G₀W₀'s levels against BEB on Hartree–Fock's levels": {"on_each_member's_sign": {"agree": 3, "disagree": 0}, "on_each_pair's_order": {"agree": 3, "disagree": 0}, "mean_difference": 1.54, "mean_absolute_difference_as_percent_of_the_mean_size": 16.1, "mean_absolute_difference_in_changes_between_members_as_percent_of_their_mean_size": 21.7}}}, {"quantity": "the mean static electronic polarisability, in Å³", "methods_and_checks": ["ωB97M-V without its VV10 term, in PySCF, with all electrons in x2c-TZVPPall and diffuse functions. The polarisability is the electronic part alone, from the dipole in small static fields. The check that follows covers only the members that are marked as within it. On 16 measured polarisabilities (of hydrides, halides, three metallocenes and OsO4), ωB97M-V is off by a mean of 0.31 Å³ (3.6%), which passes the limit of 6% that was set beforehand, as do its trends."], "members": [{"member": "WO2", "note": "In ωB97M-V, WO2 is a mixture of spins (⟨S²⟩ is 0.44, against 0.00 for a pure singlet), and no energy is corrected for that.", "ωB97M-V": 8.46}, {"member": "WO2Me", "ωB97M-V": 8.78}, {"member": "WO2Me2", "ωB97M-V": 10.5}]}]}